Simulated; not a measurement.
{"formula": "BiTeI", "space_group": "P3m1", "property": "the optical frequencies, with the atoms that move in each", "method": {"name": "lattice dynamics at Γ, starting from the crystal as relaxed in RPBE", "program": "our DFT code", "run_in": "RPBE", "as_run": ["Our DFT code calculated the vibrations at Γ by perturbation theory in RPBE, for the relaxed crystal."], "in_general": "The harmonic frequencies at the zone centre of the primitive cell are calculated in the ground state's own method and magnetic order, for a metal or an insulator. They leave out the longitudinal shift, anharmonicity and the rest of the zone, so they can't show that a crystal is stable. Against 15 or more crystals' measurements, r²SCAN's and HSE06's highest frequency was typically 2 or 3% off, more if soft. Our DFT code gives the force constants, or VASP the forces on displaced atoms, from which our own scripts take them. The scripts impose the crystal's symmetry and the acoustic sum rule, and find the modes.", "caveats": ["It is sometimes given in P3, a subgroup of this structure's P3m1."]}, "notes": ["Our DFT code calculated the vibrations at Γ by perturbation theory in RPBE, for the relaxed crystal."], "caution": "Some of these results are doubtful; see the notes after them.", "values": {"lowest_optical_vibration_at_Γ_in_cm⁻¹": 53, "highest_vibration_at_Γ_without_the_longitudinal_shift_in_cm⁻¹": 141}, "structure": {"cell": {"a": 4.495, "c": 9.005}, "sites": [["Bi", "1a", 0, 0, 0], ["Te", "1b", "1/3", "2/3", 0.1879], ["I", "1c", "2/3", "1/3", 0.7685]], "relaxed_in": "RPBE", "starting_structure": "a calculated one from the Materials Project"}, "notes_on_the_results": {"notes": ["Optical vibrations at Γ in cm⁻¹, each with the element that has the largest share of its kinetic energy: 53 (×2, 66% I), 94 (68% I), 99 (×2, 72% Te), 141 (49% Bi). In a polar crystal these are the transverse frequencies.", "Each element's frequency in cm⁻¹, if one of its atoms moved in every primitive cell, all in step, with the other atoms held, as a root mean square over sites and directions: Bi 74, Te 93 and I 63. The root mean square of all the frequencies at Γ, with the three acoustic ones as zero, is 77 cm⁻¹."], "on_the_method": {"caveats": ["Its layers, chains or molecules are all but unbound in this functional, so its volume probably depends on where the relaxation stopped."]}}, "run_times": {"this_calculation": ["Our DFT code, RPBE DFPT Γ-point phonons with their ground state (3 atoms, 108 k-points): 24 s on 4 vCPUs (Intel Xeon)."]}}